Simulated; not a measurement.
{"formula": "Ba2SrCaO4", "space_group": "P2/m", "property": "band gap", "method": {"name": "HSE06, without phonons or spin–orbit coupling, but for the values that name the coupling", "program": "dft", "known_error": "In our tests on 150 semiconductors to which it gave 1 to 4 eV, HSE06 missed the measured gap by 0.3 eV on average, and was up to about 1 eV too narrow in ionic ones."}, "notes": ["Coordinates of k are in the reciprocal axes of the conventional cell."], "structure": {"cell": {"a": 6.422, "b": 3.712, "c": 6.491, "beta": 109.21}, "sites": [["Ba", "1a", 0, 0, 0], ["Ba", "1e", 0.5, 0.5, 0], ["Sr", "1f", 0, 0.5, 0.5], ["Ca", "1g", 0.5, 0, 0.5], ["O", "2m", 0.2499, 0, 0.7283], ["O", "2n", 0.2635, 0.5, 0.2737]], "relaxed_in": "r²SCAN", "starting_structure": "a calculated one from the Alexandria database"}, "values": {"band_gap_eV": 3.75, "gap_type": "direct", "valence_top_at": "zone-boundary point k = (0.5, 0.5, −0.5)", "conduction_bottom_at": "zone-boundary point k = (0.5, 0.5, −0.5)", "least_direct_gap_eV": 3.75, "band_gap_with_spin_orbit_eV": 3.7}, "ground_state": {"method": "r²SCAN", "program": "dft", "energy_above_hull_meV_per_atom": 72, "band_gap_eV": 2.78, "magnetic_order": "none"}, "notes_on_the_results": {"notes": ["The gap with spin–orbit coupling is HSE06's, less the 0.05 eV that the coupling takes from the gap in r²SCAN on this structure."]}, "run_times": {"this_property": ["HSE06 single point with band energies (8 atoms, 54 k-points, bands at 5 k-points): 10 s on 16 vCPUs (AMD EPYC).", "r²SCAN+SOC single point with band energies (8 atoms, 54 k-points, with a search for the band edges over many further k-points): 11 s on 16 vCPUs (AMD EPYC).", "Together these used 5.6 vCPU-minutes.", "Of these, the runs added for a study of the band edges with spin–orbit coupling (methods run: r²SCAN+SOC) used 2.9 vCPU-minutes.", "A calculation may also rest on runs that weren't added for it."]}}